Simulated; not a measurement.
{"film": "amorphous In–Ga–Zn oxide (In:Ga:Zn = 1:1:2)", "defect": "one added Cl", "series": "Added Cl atoms in amorphous In–Ga–Zn oxide (In:Ga:Zn = 1:1:2), from site to site", "method": "Plane-wave PAW DFT in our DFT code, at the one k-point (¼, ¼, ¼) and at the film's own fixed lattice. r²SCAN found the structures, with the middle of a smooth cutoff at 330 eV in the searches and then at 540 eV. HSE06, DD-PBE0 and HISS are single points at those structures, at 510 eV. DD-PBE0 has 1/ε∞ = 0.28 of exact exchange, by the film's calculated ε∞, and HISS is a double range-separated hybrid. An even number of electrons was relaxed without spin, and then tested for a lower magnetic state in r²SCAN, but not in the hybrids. \"HSE06, relaxed\" is no single point, but has each structure converged again in HSE06. At each charge DFT relaxed starting structures about the site. Where a first round of those gave a form of the wanted sort, with an even number of electrons, a learned potential proposed more. The lowest form of that sort was taken, which needn't be the lowest in the cell. Where hops were searched, it then settled, step by step, into any lower minimum that it reaches with its charge kept, either over less than 0.2 eV or, if that minimum is no hop away, by a way no higher than its lowest hop. The film wasn't annealed about it. Only the ion Cl⁻ was searched, between the film's atoms or in the place of an O that it pushes out. The first starts lay within about 3.5 Å of the chosen O, and were followed wherever they relaxed to. A formation energy has the Fermi level at the same method's conduction edge, counts Cl from ½Cl₂ at rest, and has Kumagai and Oba's correction for a charge's images. The edges are from a 2×2×2 mesh through Γ. Electrons that spread over more than a quarter of the atoms are the band's, and give no value. Atoms' charges and spins, lengths and harmonic wavenumbers are r²SCAN's, the last with all but the defect's own atoms held. A free energy adds the ideal gases, those atoms' modes and an O₂'s spin states, less the chosen O's three modes for each O of the film that those atoms include or replace, and no other change in the film's vibrations or edges. To see whether the glass itself had relaxed, each of r²SCAN's forms was undone and relaxed, which can miss a gain. A form one hop away wasn't, and may include one. It's the end of a hop that was recorded, and others may end lower. In, Ga and Zn count as bonded to O, F or N within 2.65, 2.35 and 2.5 Å, and to Cl within 0.35 more. Two anions are bonded within 2.1 Å, or 2.3 with Cl. A metal's count of O leaves out an added O₂. Its bond to O is broken or made if it passes that length by 0.15 Å on both sides. Coordinates are in Å from the middle of the defect's anions, or from the O that has most of a lone hole, as are a form's distances to the chosen site and to other forms. The film's change leaves out any atom that is added or taken out, with its bonds.", "film's_making": "The film is modelled by 8 cubic, periodic and stoichiometric cells of 162 atoms, with no surface and no hydrogen of their own. A learned potential cooled each from a melt, at 30 K/ps from 1,900 to 700 K, at no pressure. Most compositions were cooled more slowly, but those like this one then tend to crystallise. r²SCAN relaxed the cells to zero pressure, though a cube keeps a shear stress of about 1 GPa, and aged them: it put a vacancy (neutral, and +2) or a proton at each O, or a hydride beside each metal atom, relaxed, undid that and relaxed again, and kept any form that was over 0.04 eV lower with no O–O or metal–metal bond. A wider search can still find lower ones. A sputtered or ALD film isn't made so, and its structure may differ.", "known_errors": "At 30 sites of ten such defects in three compositions, r²SCAN's search was repeated with up to twice the starts and other random shakes. Of their 55 forms, 51 kept their energy within 0.05 eV. The other four differed by 0.3 to 0.5 eV (20 to 35% of r²SCAN's mean gap), two each way, so a search can miss a lower form. In cells four times as large, relaxed again in r²SCAN at the lower cutoff and with no new search, 55 formation energies moved by 0.13 eV, and 39 levels by 0.12 (root mean squares; both about 9% of that gap). Those of charged added O, of two holes and of two trapped electrons moved by up to 0.5. At the same structures, 16 r²SCAN levels differed in VASP by 0.04 eV, and 47 formation energies by 0.08 (root mean squares; 3 and 6% of that gap).", "lab_check": "No energy or level of this defect in an amorphous film was compared with a measurement, so those and their trends with composition are unchecked. In crystals, the enthalpies of making ZnCl₂, GaCl₃ and InCl₃ from their metals' oxides and Cl₂, with O₂ given off, were compared with measured ones, at 298 K and with r²SCAN's harmonic modes. HSE06's were 0.06 eV off for each Cl (a root mean square; 25% of these small enthalpies), within our bar of 0.2 eV, r²SCAN's 28%, DD-PBE0's 24% and HISS's 9%. HSE06's changes between metals were off by 12% of the measured changes, within our bar of 50%. None has dispersion, which would lower these open crystals, so errors may cancel there. HSE06's gap of amorphous InGaZnO₄ is 21% under measured ones, and DD-PBE0's and HISS's are 8 to 9% over.", "cell": {"atoms": "In18 Ga18 Zn36 O90", "side_Å": 12.79, "film's_density_g/cm³": 5.67}, "site": "cell 2, site 126, an O that was chosen at random, apart from its cell's others", "cell's_gap_eV": {"r²SCAN": 1.35, "HSE06": 2.46, "DD-PBE0": 3.45, "HISS": 3.37, "HSE06, relaxed": 2.51}, "calculated_static_permittivity_in_the_correction": 11.5, "charges": [{"charge": "−1", "starting_structures": "45", "it_is": "a chloride ion", "its_anions": [{"atom": "Cl", "its_metals_(and_how_many_O_each_has)": "Zn at 2.31 Å (3 O), Zn at 2.62 Å (4 O)", "Bader_charge_e": -0.69}], "from_the_chosen_site_Å": 5.46, "film's_change": {"furthest_move": "O by 0.48 Å"}, "atoms_within_3.5_Å_xyz": "Cl 0.00 0.00 0.00; Zn -0.91 -1.99 -0.74; Zn 0.34 1.94 -1.73; O -0.01 2.94 -0.16; O 0.29 -0.93 2.80; O 0.38 -2.06 -2.15; Ga 0.39 0.86 2.88; Ga 0.21 -0.50 -3.09; In -1.86 2.46 0.66; O 1.70 0.58 -2.61; O 1.84 1.59 2.08; O -0.98 0.96 -2.94; O -2.75 -0.64 1.62; O -1.28 1.65 2.51; O -2.70 -1.30 -1.49; Zn 3.09 -0.24 -1.41; Zn -2.67 0.73 -2.08; O -1.37 -3.14 0.69", "its_own_atoms'_wavenumbers_cm⁻¹": [264, 198, 99], "formation_energy_eV": {"r²SCAN": -1.05, "HSE06": -0.95, "DD-PBE0": -1.42, "HISS": -1.5, "HSE06, relaxed": -0.97}, "of_which_the_images'_correction_in_r²SCAN_eV": 0.13, "to_add_for_a_free_energy_eV": {"against": "1 bar of Cl₂", "100 °C": 0.33}}], "note_on_the_runs": "A run of rough relaxations has up to four, with the time of all and the steps of the longest.", "run_times": ["rough r²SCAN relaxations of a search, in our DFT code, 13 runs (162 to 163 atoms): 62 to 1,782 s each on 4 vCPUs (AMD EPYC, Intel Xeon).", "relaxations with a learned potential, and not DFT (163 atoms): 7 s on one shared H100.", "r²SCAN relaxation and single point, in our DFT code, 2 runs (162 to 163 atoms): 138 to 222 s each on 8 vCPUs (AMD EPYC).", "single points in HSE06, DD-PBE0, HISS, with the search for lower states, in our DFT code (163 atoms): 55 s on one H100.", "HSE06 relaxation and single point, in our DFT code (163 atoms): 28 s on one H100.", "r²SCAN force constants by finite differences, in our DFT code, 2 runs (162 to 163 atoms): 177 to 193 s each on 8 vCPUs (AMD EPYC).", "the molecule Cl₂ in each method, with its modes, in our DFT code (2 atoms): 194 s on 8 vCPUs (Intel Xeon).", "rough r²SCAN relaxations of a search, in our DFT code (162 atoms): 45 s on 8 vCPUs (AMD EPYC).", "single points in HSE06, DD-PBE0, HISS, with the search for lower states, in our DFT code (162 atoms): 46 s on one H200.", "HSE06 relaxation and single point, in our DFT code (162 atoms): 19 s on one H200.", "single points in r²SCAN, HSE06, DD-PBE0, HISS, with the search for lower states, in our DFT code (162 atoms): 120 s on one H200.", "single points in HSE06, with the search for lower states, in our DFT code (162 atoms): 39 s on one H200."]}